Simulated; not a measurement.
{"material": "amorphous SiO₂/largely crystalline HfO₂ with an oxide layer of 75% Zr and 25% Lu", "family": "dipole layers between amorphous silica and largely crystalline hafnia", "design": {"dopant": "Zr", "codopant": "Lu", "share": 25}, "added_cations_1e14_per_cm2": {"Lu": 1.81, "Zr": 5.44}, "method": "Learned potentials made this structure. NEP89 quenched the two films, and PET-MAD relaxed them, and then, with every mass set to 25 u, melted the middle of the stack at 5000 K, held it at 3200 K for 4.5 ps, cooled it to 1400 K in 9 ps and then to 100 K, and relaxed it. r²SCAN at 500 eV (PAW, Γ point, dipole correction) then relaxed it for up to 12 steps, towards 0.12 eV/Å. Atoms tagged 0 stayed where the potentials put them, and those tagged 2 moved as one body. The undoped stacks' and crystalline oxides' values were calculated beforehand in the DFT code, with the same PAW files. A threshold shift is the vacuum step of a blank, which is the same stack with a layer of HfO₂, less this stack's.", "check_against_measurements": "This method missed its check: for six elements, differences between mean shifts were 0.32 V off, where 0.25 was allowed and predicting no change gives 0.44. That supports a large change's direction, and not its size. The other quantities are unchecked. No measured shift was compared for Lu. No measured shift was compared for Zr.", "limits": "There is no silicon channel, gate metal or fixed charge, and the layer was put at the interface by hand. The potentials have no explicit long-range electrostatics. PET-MAD's energies favour large dipoles more than r²SCAN's do, so it probably exaggerates differences between layers. The slab's free faces can set its gap. The melt's height is fixed by an assumed volume for each oxide, which the added thickness mostly repeats.", "note": "This is one small glass. Its step scatters from glass to glass by 0.6 to 1.2 V, depending on the layer, so only the mean of many is a prediction. A state's shares are as the DFT code divides it among the atoms, and another division would give other shares.", "zero_of_the_shifts": "The blank only adds HfO₂ to HfO₂, which should shift nothing, yet its vacuum step lies 0.26 ± 0.05 V from that of the stack with no layer, for an unknown cause. So the zero of these shifts is unsure by about that much, and those from the blank were mostly more negative than the measured ones. This layer's mean shift is negative from the blank and positive from the stack with no layer, so the calculation doesn't show which way it moves a threshold.", "threshold_shift_of_all_cells_V": {"mean": -0.093, "standard_error": 0.061, "cells": 127, "mean_from_the_stack_with_no_layer": 0.165}, "r2SCAN": {"vacuum_step_hafnia_less_silica_eV": -2.356, "slab_gap_eV": 3.678, "highest_filled_state_shares": {"O": 0.91, "Si": 0.01, "Hf": 0.03, "Zr": 0.02, "Lu": 0.04}, "lowest_empty_state_shares": {"O": 0.39, "Si": 0.0, "Hf": 0.61, "Zr": 0.0, "Lu": 0.0}, "threshold_shift_V": 1.067, "largest_force_left_eV_per_angstrom": 0.114, "dopants": {"Lu": {"effective_coordination_number": 5.67, "oxygen_bond_angstrom": 2.245, "share_of_its_oxygens_on_Si": 0.45, "share_of_its_oxygens_on_Hf": 0.55}, "Zr": {"effective_coordination_number": 5.23, "oxygen_bond_angstrom": 2.083, "share_of_its_oxygens_on_Si": 0.45, "share_of_its_oxygens_on_Hf": 0.66}}, "Si_O_Si_bridges": 40, "oxygens_on_one_Si": 16, "O_O_bonds": 0}, "structure_from_the_learned_potentials": {"cell_angstrom": [10.5, 10.5, 29.0], "elements": "O O O Si O Si Si Si Si O O O Si O O Si O O Si O Si O O Si O Si O Si O Si O O O O O Si O O Si O Si O O O O O O Si O O O O O O O Si O Si Si Si Si O Si O O O O O Si O O O O Hf O Hf Hf O O O O O O O O O Hf Hf O O O Hf O Hf O O O O Hf O Hf O O O Hf O Hf Hf O O O O Hf Hf Hf O Hf Hf O Hf O O O Hf Hf Hf O O O Hf O Hf O O O O O O O O Hf O O O Zr Zr Zr O O Lu O Zr O O O O Lu O Zr O O O O Zr O O O", "tags": "10100111100101111100001100001000111111010101001000010001111010110101010022122122122221112121112222212211211121221221111211112212122111212111122211111111111111111111111", "positions_angstrom": [[3.078, 5.492, 9.881], [8.64, 5.703, 7.567], [2.502, 9.884, 9.053], [5.654, 4.928, 6.757], [6.681, 10.021, 8.867], [6.027, 0.981, 9.192], [3.738, 3.219, 15.363], [3.344, 6.418, 11.166], [1.66, 4.837, 9.324], [6.353, 4.644, 8.204], [8.553, 8.902, 7.449], [0.765, 2.188, 12.512], [1.719, 0.686, 8.548], [6.903, 1.019, 15.723], [6.635, 8.59, 12.181], [10.229, 9.094, 10.842], [2.901, 0.675, 12.094], [0.522, 10.139, 11.76], [2.967, 1.622, 5.979], [2.766, 3.223, 5.668], [8.082, 9.222, 8.946], [2.188, 3.916, 8.037], [7.662, 7.864, 9.718], [1.306, 1.054, 11.576], [8.873, 7.211, 5.42], [7.969, 4.474, 8.414], [9.904, 9.843, 5.408], [2.728, 4.519, 6.622], [7.344, 6.231, 11.651], [0.227, 0.651, 5.949], [0.451, 7.987, 6.79], [4.494, 1.259, 5.486], [8.003, 1.801, 13.034], [9.246, 9.925, 9.822], [8.321, 4.433, 9.981], [2.304, 8.357, 9.376], [1.366, 1.422, 9.958], [6.631, 3.733, 11.943], [8.563, 2.838, 6.026], [3.784, 3.087, 11.563], [8.208, 5.837, 5.996], [7.023, 1.687, 10.332], [2.876, 1.287, 7.573], [5.466, 1.331, 12.422], [8.455, 3.114, 7.64], [5.592, 3.574, 5.892], [7.496, 4.237, 15.857], [9.53, 8.482, 6.236], [0.432, 0.506, 7.565], [6.58, 5.996, 5.949], [1.726, 0.815, 5.287], [0.761, 8.234, 9.932], [4.114, 5.325, 6.883], [0.811, 6.047, 8.576], [7.326, 1.817, 5.611], [7.714, 7.753, 11.332], [4.591, 0.99, 9.977], [4.154, 1.518, 11.45], [6.87, 9.957, 15.98], [1.43, 6.865, 7.324], [6.865, 2.054, 11.942], [1.761, 5.754, 6.173], [7.898, 4.745, 11.516], [0.846, 4.298, 10.562], [8.563, 4.352, 5.34], [4.812, 6.247, 11.85], [5.712, 1.647, 7.724], [3.202, 7.944, 10.666], [5.797, 2.002, 6.154], [9.262, 8.138, 11.743], [2.737, 7.598, 7.954], [9.898, 2.016, 5.645], [8.235, 2.934, 21.9], [9.709, 9.933, 23.284], [4.739, 1.457, 18.687], [9.71, 2.933, 23.284], [1.871, 8.183, 22.181], [6.547, 8.173, 19.806], [0.504, 4.681, 23.652], [2.984, 6.433, 21.897], [9.781, 1.41, 19.522], [5.705, 6.435, 21.703], [8.563, 1.184, 23.713], [3.312, 4.683, 23.711], [8.233, 6.436, 21.901], [2.095, 2.936, 18.097], [2.542, 8.131, 17.844], [0.244, 6.29, 19.604], [0.504, 8.184, 23.655], [2.713, 3.892, 14.283], [5.704, 9.933, 21.703], [5.61, 10.048, 19.431], [1.682, 4.722, 20.082], [5.533, 6.287, 19.616], [0.458, 2.932, 21.696], [5.753, 1.183, 23.66], [2.987, 2.933, 21.896], [8.564, 8.185, 23.713], [4.458, 2.932, 23.287], [1.222, 8.192, 19.797], [7.122, 1.184, 22.188], [3.311, 1.184, 23.71], [4.475, 6.045, 14.409], [3.346, 9.776, 16.57], [7.123, 4.684, 22.187], [4.544, 4.422, 19.361], [5.781, 5.31, 15.804], [5.948, 2.877, 19.524], [0.455, 9.932, 21.698], [6.999, 4.762, 20.035], [0.456, 6.434, 21.698], [8.565, 4.686, 23.712], [10.4, 9.81, 16.226], [7.12, 8.185, 22.19], [1.874, 4.682, 22.181], [1.825, 1.096, 20.01], [0.648, 2.848, 19.552], [0.208, 10.196, 19.585], [6.948, 6.498, 14.563], [4.455, 9.933, 23.288], [9.475, 9.224, 18.261], [3.712, 6.83, 19.15], [8.824, 6.695, 19.182], [2.989, 0.939, 17.891], [1.872, 1.184, 22.18], [9.709, 6.434, 23.284], [1.178, 10.388, 17.797], [5.753, 4.683, 23.657], [6.793, 1.082, 20.127], [4.456, 6.432, 23.287], [5.708, 2.932, 21.702], [9.033, 5.57, 14.752], [6.389, 6.169, 17.691], [3.705, 9.637, 18.991], [3.311, 8.183, 23.709], [1.23, 10.273, 14.732], [0.504, 1.184, 23.652], [7.226, 3.08, 18.097], [3.393, 6.631, 16.712], [9.899, 4.345, 18.936], [2.95, 4.997, 18.208], [2.983, 9.934, 21.897], [8.232, 9.934, 21.9], [5.752, 8.183, 23.662], [8.021, 7.952, 17.797], [8.391, 2.274, 15.004], [3.104, 10.268, 14.664], [5.816, 9.21, 14.995], [1.182, 8.158, 16.269], [2.271, 6.834, 14.81], [9.65, 1.107, 15.89], [5.513, 7.752, 13.619], [8.851, 6.372, 16.659], [0.336, 6.14, 14.223], [6.495, 9.554, 17.583], [3.417, 1.7, 15.812], [0.72, 4.26, 12.684], [1.328, 6.227, 18.004], [8.166, 4.8, 18.054], [4.096, 4.142, 16.668], [5.175, 3.528, 14.558], [3.49, 8.447, 13.857], [9.048, 4.699, 12.633], [4.297, 4.496, 12.884], [8.337, 9.12, 15.933], [2.497, 5.757, 12.436], [9.782, 3.767, 14.931]]}, "structure_after_r2SCAN": {"cell_angstrom": [10.5, 10.5, 29.0], "elements": "O O O Si O Si Si Si Si O O O Si O O Si O O Si O Si O O Si O Si O Si O Si O O O O O Si O O Si O Si O O O O O O Si O O O O O O O Si O Si Si Si Si O Si O O O O O Si O O O O Hf O Hf Hf O O O O O O O O O Hf Hf O O O Hf O Hf O O O O Hf O Hf O O O Hf O Hf Hf O O O O Hf Hf Hf O Hf Hf O Hf O O O Hf Hf Hf O O O Hf O Hf O O O O O O O O Hf O O O Zr Zr Zr O O Lu O Zr O O O O Lu O Zr O O O O Zr O O O", "tags": "10100111100101111100001100001000111111010101001000010001111010110101010022122122122221112121112222212211211121221221111211112212122111212111122211111111111111111111111", "positions_angstrom": [[3.106, 5.493, 9.788], [8.64, 5.703, 7.567], [2.51, 9.89, 9.051], [5.654, 4.928, 6.757], [6.681, 10.021, 8.867], [6.029, 0.965, 9.151], [3.995, 2.975, 15.056], [3.468, 6.4, 11.05], [1.673, 4.84, 9.295], [6.353, 4.644, 8.204], [8.553, 8.902, 7.449], [0.824, 2.062, 12.542], [1.719, 0.686, 8.548], [7.274, 0.772, 15.52], [6.751, 8.59, 12.01], [10.277, 9.058, 10.787], [2.975, 0.58, 12.062], [0.588, 10.064, 11.72], [2.967, 1.622, 5.979], [2.766, 3.223, 5.668], [8.082, 9.222, 8.946], [2.188, 3.916, 8.037], [7.741, 7.796, 9.648], [1.367, 0.97, 11.565], [8.873, 7.211, 5.42], [7.969, 4.474, 8.414], [9.904, 9.843, 5.408], [2.728, 4.519, 6.622], [7.499, 6.197, 11.722], [0.227, 0.651, 5.949], [0.451, 7.987, 6.79], [4.494, 1.259, 5.486], [8.12, 1.707, 12.853], [9.243, 9.91, 9.84], [8.375, 4.432, 9.958], [2.337, 8.36, 9.356], [1.388, 1.404, 9.972], [6.688, 3.702, 11.883], [8.563, 2.838, 6.026], [3.801, 2.986, 11.372], [8.208, 5.837, 5.996], [7.021, 1.717, 10.244], [2.876, 1.287, 7.573], [5.515, 1.284, 12.336], [8.455, 3.114, 7.64], [5.592, 3.574, 5.892], [7.726, 4.004, 15.596], [9.53, 8.482, 6.236], [0.432, 0.506, 7.565], [6.58, 5.996, 5.949], [1.726, 0.815, 5.287], [0.791, 8.21, 9.871], [4.114, 5.325, 6.883], [0.811, 6.047, 8.576], [7.326, 1.817, 5.611], [7.841, 7.699, 11.25], [4.607, 0.852, 9.925], [4.196, 1.428, 11.364], [7.204, 9.702, 15.715], [1.43, 6.865, 7.324], [6.918, 2.001, 11.858], [1.761, 5.754, 6.173], [7.992, 4.687, 11.493], [0.903, 4.252, 10.532], [8.563, 4.352, 5.34], [4.983, 6.157, 11.583], [5.712, 1.647, 7.724], [3.248, 7.938, 10.634], [5.797, 2.002, 6.154], [9.366, 8.068, 11.697], [2.737, 7.598, 7.954], [9.898, 2.016, 5.645], [8.596, 2.563, 21.548], [10.07, 9.562, 22.932], [5.093, 1.111, 18.346], [10.072, 2.562, 22.933], [2.233, 7.812, 21.829], [6.907, 7.83, 19.49], [0.866, 4.31, 23.3], [3.346, 6.062, 21.545], [10.126, 1.059, 19.21], [6.067, 6.064, 21.351], [8.925, 0.814, 23.361], [3.674, 4.312, 23.359], [8.594, 6.065, 21.549], [2.42, 2.599, 17.761], [2.914, 7.81, 17.541], [0.594, 5.947, 19.248], [0.865, 7.813, 23.303], [2.936, 3.758, 14.087], [6.066, 9.562, 21.352], [5.939, 9.71, 19.107], [2.037, 4.363, 19.741], [5.861, 5.934, 19.296], [0.82, 2.562, 21.345], [6.114, 0.812, 23.308], [3.348, 2.562, 21.544], [8.926, 7.814, 23.361], [4.82, 2.561, 22.935], [1.592, 7.842, 19.454], [7.483, 0.814, 21.836], [3.673, 0.813, 23.358], [4.769, 5.817, 14.131], [3.666, 9.515, 16.246], [7.485, 4.313, 21.835], [4.91, 4.071, 19.047], [6.02, 5.08, 15.56], [6.326, 2.508, 19.157], [0.817, 9.561, 21.346], [7.359, 4.404, 19.693], [0.818, 6.063, 21.346], [8.926, 4.315, 23.36], [10.717, 9.513, 15.919], [7.481, 7.814, 21.838], [2.235, 4.311, 21.829], [2.184, 0.761, 19.677], [0.976, 2.5, 19.199], [0.565, 9.856, 19.247], [7.205, 6.351, 14.468], [4.817, 9.562, 22.936], [9.818, 8.901, 17.968], [4.046, 6.477, 18.861], [9.176, 6.376, 18.91], [3.326, 0.621, 17.548], [2.234, 0.813, 21.829], [10.07, 6.063, 22.932], [1.498, 10.115, 17.466], [6.115, 4.312, 23.305], [7.151, 0.727, 19.783], [4.818, 6.061, 22.935], [6.069, 2.562, 21.351], [9.256, 5.364, 14.561], [6.721, 5.872, 17.42], [4.042, 9.299, 18.664], [3.672, 7.812, 23.357], [1.518, 9.922, 14.41], [0.865, 0.813, 23.3], [7.635, 2.716, 17.766], [3.801, 6.338, 16.413], [10.242, 4.019, 18.611], [3.289, 4.649, 17.919], [3.345, 9.563, 21.545], [8.594, 9.563, 21.548], [6.113, 7.812, 23.31], [8.341, 7.651, 17.538], [8.728, 2.046, 14.798], [3.384, 10.033, 14.332], [6.094, 9.034, 14.745], [1.528, 7.868, 16.024], [2.553, 6.56, 14.546], [10.011, 0.822, 15.58], [5.784, 7.551, 13.418], [9.186, 6.109, 16.45], [0.546, 5.952, 14.018], [6.824, 9.243, 17.296], [3.678, 1.441, 15.452], [0.926, 4.136, 12.624], [1.684, 5.871, 17.65], [8.493, 4.489, 17.761], [4.412, 3.811, 16.4], [5.398, 3.317, 14.237], [3.79, 8.196, 13.606], [9.165, 4.5, 12.557], [4.521, 4.378, 12.619], [8.649, 8.843, 15.648], [2.702, 5.686, 12.338], [10.073, 3.589, 14.837]]}, "run_times": ["melt and quench of 2 cells with the learned potential PET-MAD, 64 runs (167 atoms): 2,313 to 8,141 s each on 4 vCPUs (AMD EPYC, Intel Xeon).", "r²SCAN relaxation, 128 runs (167 atoms): 123 to 738 s each on 16 vCPUs (AMD EPYC, Intel Xeon).", "HSE06 single point, 4 runs (167 atoms): 659 to 696 s each on 16 vCPUs (AMD EPYC)."]}